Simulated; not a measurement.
{"material": "amorphous Hf₉₀Ti₁₀ oxide", "family": "optical oxide films and glasses", "design": {"base": "Hf", "second": "Ti", "second_percent": 10, "third": null, "third_percent": 0, "fourth": null, "fourth_percent": 0}, "nominal_atomic_percent": {"Hf": 30.0, "O": 66.67, "Ti": 3.33}, "method": "One cell of this glass, which learned potentials quenched from the melt and DFT then relaxed. One cell's values scatter about the glass's. Springs kept the hot anions from pairing. So fast a quench leaves more disorder than a real glass has, and the composition may really crystallise or unmix. VASP then calculated the cells in r²SCAN+rVV10 at one k-point, without spin. A cell counts as relaxed if no force is over 0.15 eV/Å. A learned potential proposes how the ions follow a strain or a field, and directions in which it slides are pinned. That can leave one cell's modulus a fifth too high. The moduli are Voigt's averages, an upper bound. Neighbours are counted within 1.32 times the cation's usual distance to its three nearest anions, and their means are over the cations. The mean bond length averages each kind of bond's median. The formation energy is from the elements' crystals and molecules, whose runs had their own cutoff and k-meshes, with no correction. The electrons' responses are plain r²SCAN's. The spectrum is of independent electrons on a finer mesh, with the empty bands raised by HSE06's shift. Tauc's line is fitted where α is 30,000 to 200,000 per cm, and no gap is given where it ends well below the cells' lowest transitions. The index is at 633 nm, from ε∞ in a finite field, with that spectrum's dispersion.", "check_against_measurements": {"summary": "Against measurements on dense films and bulk glasses of oxides and oxynitrides, this method's mean error, and its root-mean-square error in a change, were: density 1% low and 5% (45 cases); Young's modulus 18% low and 21% (29 cases); index 1% high and 3% (34 cases); dielectric constant κ 3% low and 37% (76 cases); Tauc gap 13% low and 23% (31 cases, and 1 with no value). Over amorphous materials of all sorts, they were 1% high and 2% for 50 bond lengths, and 1% high and 13% for 53 coordination numbers. No formation energy or thermal conductivity was compared.", "properties": {"density": {"bar": "met", "least_change_taken_as_resolved": "12%"}, "Young's modulus": {"bar": "missed, with an error in a change of 21% (23% among films), against a bar of 11% and 64% for predicting no change", "least_change_taken_as_resolved": "26%"}, "refractive index": {"bar": "missed, with an error in a change of 4.1% among films, against a bar of 3.5% and 19% for predicting no change", "least_change_taken_as_resolved": "7%"}, "dielectric constant κ": {"bar": "missed, with an error in a change of 37% (45% among films), against a bar of 15% and 90% for predicting no change", "least_change_taken_as_resolved": "57%"}, "Tauc gap": {"bar": "missed, with an error in a change of 23%, against a bar of 9% and 39% for predicting no change", "least_change_taken_as_resolved": "26%"}, "mean bond length": {"bar": "missed, with an error in a change of 2.7% among films, against a bar of 2% and 22% for predicting no change", "least_change_taken_as_resolved": "4%"}, "mean coordination number": {"bar": "missed, with an error in a change of 13% (15% among films), against a bar of 10% and 69% for predicting no change", "least_change_taken_as_resolved": "17%"}}}, "atoms_in_the_cell": {"Hf": 30, "O": 66, "Ti": 3}, "density_g_per_cm3": 8.951, "youngs_modulus_gpa": 164.383, "mean_coordination": 6.303, "mean_bond_length_angstrom": 2.084, "formation_energy_ev_per_atom": -3.701, "static_dielectric_constant": 20.513, "refractive_index": 2.114, "tauc_gap_ev": 4.574, "bulk_modulus_gpa": 142.317, "shear_modulus_gpa": 62.862, "electronic_dielectric_constant": 4.333, "hse06_gap_between_levels_at_gamma_ev": 4.604, "failures": [], "structure_from_the_learned_potential": {"cubic_cell_side_angstrom": 10.713, "positions_angstrom": {"Hf": [[9.285, 7.996, 2.239], [7.193, 0.291, 2.966], [7.816, 1.462, 6.563], [5.103, 0.8, 8.916], [0.254, 8.272, 10.065], [7.128, 8.533, 10.442], [8.886, 6.058, 4.862], [3.724, 6.639, 7.429], [6.285, 6.22, 2.085], [2.018, 2.271, 2.93], [1.454, 7.968, 3.983], [4.814, 1.408, 5.484], [4.021, 10.553, 2.435], [8.681, 0.579, 10.378], [0.064, 5.237, 7.814], [3.805, 8.81, 9.927], [0.12, 3.405, 5.12], [3.18, 3.821, 0.224], [10.188, 10.615, 4.096], [2.074, 0.729, 10.611], [3.556, 4.842, 4.071], [8.981, 3.379, 2.382], [7.201, 7.01, 7.359], [9.436, 9.342, 7.149], [2.133, 9.781, 6.915], [4.597, 8.406, 4.765], [0.761, 5.49, 1.791], [6.306, 2.772, 0.614], [8.692, 5.331, 9.95], [0.043, 2.005, 8.242]], "O": [[5.762, 1.368, 2.035], [8.952, 10.64, 5.714], [8.141, 6.973, 0.789], [8.381, 2.203, 0.806], [0.068, 0.893, 10.097], [0.323, 3.682, 2.894], [9.588, 2.49, 6.497], [0.223, 7.314, 1.169], [10.416, 6.468, 9.428], [2.093, 6.119, 3.286], [9.987, 3.816, 9.068], [6.739, 1.219, 4.792], [6.837, 1.344, 9.811], [3.866, 5.019, 6.138], [5.094, 3.454, 4.694], [1.978, 5.365, 0.323], [9.67, 4.761, 1.012], [1.023, 0.645, 7.219], [3.651, 1.299, 3.81], [8.958, 4.08, 4.306], [0.373, 8.872, 8.108], [3.136, 8.873, 3.271], [7.019, 4.174, 9.89], [5.61, 9.74, 3.574], [7.404, 10.186, 0.956], [6.975, 6.674, 9.425], [7.025, 5.719, 5.59], [6.786, 3.148, 6.868], [6.02, 0.608, 7.16], [9.346, 9.238, 10.684], [5.616, 9.524, 9.346], [3.183, 0.02, 8.856], [7.985, 8.71, 8.376], [2.832, 7.647, 5.606], [3.813, 10.221, 5.8], [7.121, 4.215, 2.063], [3.999, 2.282, 7.155], [5.642, 7.782, 0.925], [1.877, 9.26, 10.602], [0.655, 1.493, 4.318], [5.068, 4.845, 0.68], [3.99, 4.354, 9.04], [10.335, 6.832, 3.569], [2.046, 5.605, 7.919], [8.966, 1.382, 3.156], [4.513, 2.234, 10.412], [2.102, 0.428, 1.971], [4.055, 10.44, 0.483], [0.284, 9.249, 2.875], [2.927, 8.377, 8.133], [8.954, 0.629, 8.27], [4.952, 6.493, 3.617], [4.314, 6.88, 9.468], [2.066, 2.585, 9.148], [5.66, 5.566, 7.687], [5.408, 7.807, 6.493], [0.638, 9.281, 5.447], [7.814, 6.841, 3.262], [1.776, 2.537, 0.888], [1.048, 3.456, 7.052], [2.142, 3.563, 4.669], [8.743, 7.754, 6.078], [8.687, 5.668, 7.801], [8.525, 9.504, 3.327], [10.623, 5.402, 5.794], [3.388, 3.769, 2.351]], "Ti": [[5.842, 4.423, 6.113], [2.838, 3.579, 7.763], [5.502, 5.399, 9.608]]}}, "structure_relaxed_by_dft": {"cubic_cell_side_angstrom": 10.673, "positions_angstrom": {"Hf": [[9.243, 8.045, 2.21], [7.197, 0.295, 3.02], [7.721, 1.452, 6.617], [5.055, 0.597, 9.074], [0.316, 8.212, 10.061], [7.166, 8.465, 10.367], [8.885, 6.125, 4.845], [3.751, 6.646, 7.394], [6.274, 6.2, 2.055], [2.005, 2.275, 2.89], [1.442, 7.995, 3.97], [4.754, 1.389, 5.452], [4.058, 10.541, 2.373], [8.665, 0.559, 10.404], [0.061, 5.24, 7.774], [3.893, 8.505, 10.123], [0.079, 3.406, 5.083], [3.133, 3.811, 0.156], [10.163, 10.6, 4.162], [2.085, 0.759, 10.505], [3.539, 4.838, 4.011], [8.931, 3.397, 2.387], [7.216, 7.056, 7.326], [9.57, 9.398, 7.155], [2.186, 9.727, 7.015], [4.569, 8.398, 4.741], [0.774, 5.473, 1.794], [6.241, 2.749, 0.637], [8.667, 5.295, 9.912], [10.665, 2.006, 8.212]], "O": [[5.757, 1.331, 2.04], [8.875, 10.627, 5.747], [8.07, 6.937, 0.797], [8.335, 2.167, 0.864], [0.072, 0.861, 10.072], [0.301, 3.67, 2.879], [9.483, 2.499, 6.469], [0.238, 7.297, 1.198], [10.373, 6.418, 9.435], [2.088, 6.152, 3.267], [9.93, 3.805, 9.04], [6.698, 1.19, 4.828], [6.784, 1.264, 9.877], [3.877, 5.083, 6.038], [5.105, 3.49, 4.581], [1.991, 5.404, 0.302], [9.628, 4.769, 1.021], [0.713, 0.422, 7.241], [3.643, 1.301, 3.754], [8.916, 4.143, 4.284], [0.509, 8.662, 8.082], [3.138, 8.873, 3.237], [7.033, 4.07, 9.83], [5.603, 9.709, 3.571], [7.398, 10.055, 1.015], [6.95, 6.609, 9.38], [7.026, 5.789, 5.552], [6.693, 3.164, 6.804], [5.875, 0.691, 7.251], [9.377, 9.186, 0.041], [5.582, 9.29, 9.284], [3.068, 0.174, 8.691], [8.08, 8.698, 8.415], [2.792, 7.712, 5.649], [3.785, 10.193, 5.774], [7.069, 4.224, 2.058], [3.738, 2.361, 6.841], [5.515, 7.737, 0.854], [1.978, 9.161, 10.568], [0.692, 1.504, 4.32], [5.066, 4.741, 0.616], [4.049, 4.181, 8.922], [10.303, 6.873, 3.545], [2.064, 5.58, 7.864], [8.938, 1.426, 3.226], [4.408, 2.14, 10.443], [2.179, 0.453, 1.874], [4.157, 10.366, 0.38], [0.292, 9.294, 2.858], [3.109, 8.384, 8.21], [8.864, 0.675, 8.308], [4.935, 6.496, 3.572], [4.269, 6.646, 9.447], [1.995, 2.606, 9.079], [5.664, 5.579, 7.598], [5.422, 7.825, 6.462], [0.592, 9.246, 5.453], [7.778, 6.877, 3.229], [1.703, 2.561, 0.849], [0.972, 3.433, 7.001], [2.108, 3.604, 4.613], [8.781, 7.791, 6.099], [8.668, 5.665, 7.756], [8.519, 9.492, 3.398], [10.606, 5.422, 5.761], [3.348, 3.769, 2.283]], "Ti": [[5.836, 4.46, 5.988], [2.776, 3.601, 7.661], [5.532, 5.235, 9.469]]}}, "run_times": ["melt and quench on the learned potential PET-MAD-S 1.6 (with VASP's single points, to correct its pressure), 6 runs (99 to 102 atoms): 3,977 to 16,218 s each on 4 vCPUs (AMD EPYC, Intel Xeon).", "r²SCAN+rVV10 relaxation in VASP, 6 runs (99 to 102 atoms): 552 to 2,067 s each on 16 vCPUs (AMD EPYC).", "r²SCAN response to a field in VASP, 4 runs (99 to 102 atoms): 1,567 to 1,998 s each on 16 vCPUs (AMD EPYC, Intel Xeon).", "r²SCAN+rVV10 force constants in VASP, 4 runs (99 to 102 atoms): 711 to 2,991 s each on 16 vCPUs (AMD EPYC).", "r²SCAN+rVV10 elastic constants in VASP, 6 runs (99 to 102 atoms): 1,324 to 2,723 s each on 16 vCPUs (AMD EPYC).", "HSE06 levels in VASP, 4 runs (99 to 102 atoms): 252 to 364 s each on 16 vCPUs (AMD EPYC).", "r²SCAN optical spectrum in VASP, 4 runs (99 to 102 atoms): 450 to 856 s each on 16 vCPUs (AMD EPYC, Intel Xeon)."]}